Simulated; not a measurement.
{"formula": "LaRhPtIn2", "space_group": "P4/nmm", "property": "Bader charges", "method": {"name": "r²SCAN, with Bader's analysis of the density", "program": "our DFT code", "known_error": "In our tests on over 100 crystals, our DFT code's and VASP's mean charges of an element differed by 0.01 e in the median, and by about 0.3 e at most, in perchlorates, where our DFT code's match a calculation with all the electrons."}, "notes": ["Sites are numbered by element in the order of the structure's list, and are given only where an element's atoms differ by 0.05 e or more.", "A Bader charge is not an oxidation state: in a salt it's usually smaller, and in an alloy it also counts how the atoms share the space.", "Our own script averages the atoms' charges, and gives any maximum of the density on a bond between two like atoms of a non-metal or metalloid to those atoms.", "Electrons between the atoms, as in an electride, count as an atom's unless the density has a maximum there.", "The values leave out spin–orbit coupling."], "values": {"mean_charges_e": {"La": 1.66, "Rh": -0.89, "Pt": -1.51, "In": 0.37}, "charges_of_unlike_sites_e": {"In1": 0.46, "In2": 0.29}, "mean_basin_volumes_Å3": {"La": 23.2, "Rh": 22.1, "Pt": 28.3, "In": 19.3}}, "structure": {"origin_choice": 2, "cell": {"a": 4.571, "c": 10.744}, "sites": [["La", "2c", 0.25, 0.25, 0.2336], ["Rh", "2a", 0.75, 0.25, 0], ["Pt", "2c", 0.25, 0.25, 0.6366], ["In", "2b", 0.75, 0.25, 0.5], ["In", "2c", 0.25, 0.25, 0.8801]], "relaxed_in": "r²SCAN", "starting_structure": "a calculated one from the Open Quantum Materials Database"}, "ground_state": {"method": "r²SCAN", "program": "our DFT code", "energy_above_hull_meV_per_atom": 77, "magnetic_order": "none"}, "run_times": {"this_property": ["Our DFT code, r²SCAN single point with Bader charges (10 atoms, 384 k-points): 27 s on 4 vCPUs (AMD EPYC)."]}}